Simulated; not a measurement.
{"formula": "BaPuO3", "space_group": "Pm-3m", "property": "altermagnetism and spin splitting", "method": {"name": "r²SCAN+U (U = 1 eV on Pu)", "program": "dft", "known_error": "Its classing of a given order agreed with a second analysis for all 137 antiferromagnets in our tests, so it is as sure as the calculated order and structure."}, "notes": ["In the calculated order, spins are opposed in all of the Pu–Pu pairs at 4.42 Å and in none at 6.25 Å. The real crystal's pattern can be another.", "The values leave out spin–orbit coupling.", "The remaining notes are on the crystal's structure and ground state.", "A real form can lie above another if it is made at high pressure or temperature. DFT can also misrank two forms, as r²SCAN puts rutile above anatase, and hcp Co above bcc.", "The moments on plutonium are the spins alone, without the orbital moment, which opposes the spin and is usually as large or larger. The real moments on plutonium, and their order, may be quite different, or they may vanish.", "With spin–orbit coupling a gap in r²SCAN+U is usually too narrow, so it needn't be nearer the real one than the gap without.", "r²SCAN+U can choose the wrong magnetic order, or give one to a crystal that really has none."], "caution": "The crystal's structure or ground state is in some doubt; see the notes after the results.", "structure": {"cell": {"a": 4.416}, "sites": [["Ba", "1a", 0, 0, 0], ["Pu", "1b", 0.5, 0.5, 0.5], ["O", "3c", 0, 0.5, 0.5]], "relaxed_in": "r²SCAN+U (U = 1 eV on Pu)", "starting_structure": "a calculated one from the Materials Project"}, "values": {"is_altermagnet": false, "largest_spin_moment_within_a_sphere_μB": 3.55}, "ground_state": {"method": "r²SCAN+U", "program": "dft", "energy_above_hull_meV_per_atom": 43, "magnetic_order": "antiferromagnetic"}, "notes_on_the_results": {"notes": ["It isn't an altermagnet, since a translation takes one spin's atoms to the other's, which makes the two spins' bands the same at every k-point. None of the orders that were searched is one.", "The remaining notes are on the crystal's structure and ground state.", "The crystal lies 43 meV per atom above another structure of this formula, a measured one (COD 2107061) in space group Pnma.", "In rougher runs, whose k-points may differ, another magnetic order lies only 1.5 meV per Pu above the one that is given, and has a gap in r²SCAN+U that is about 0.3 eV narrower.", "An order of the f orbitals strains the crystal by up to 0.7%, which is averaged out in the structure that is given."]}}